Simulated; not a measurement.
{"film": "amorphous Ga–Zn oxide (Ga:Zn = 1:5)", "defect": "one added H", "method": "Plane-wave PAW DFT in VASP 6.6.1, with the potentials In_d, Ga_d_GW, Zn, O and H, at 450 eV, in a periodic amorphous cell of about 72 metal atoms, made self-consistent at the one k-point (¼, ¼, ¼). Each run begins with a rough one in PBEsol, which in a charged cell gives a BRMIX warning, as it starts from neutral atoms. Every run is a single point at a structure that r²SCAN relaxed in our DFT code, in a cell that a learned potential had quenched. A defect's structure is a minimum from a search about one site. It needn't be the lowest there, nor its charge the stable one. The cell has one defect for about 100 O, and a uniform background cancels any charge. Its O are matched to the perfect film's by the least movement, which also names any vacant site, and a distance from the defect is from the nearest of that site and its H. The O K edge is the absorption of X-rays by one O's 1s electron, in the dipole approximation, as the mean of three polarisations. The cell is made self-consistent, without spin, with a whole 1s electron or half of one taken from that O and from the cell, in the meta-GGA r²SCAN or LAK. With that density held, the empty levels are found at four special k-points. A line's energy is its level, plus the cost in total energy of the whole hole in the same functional, plus one constant for each method, which puts crystalline ZnO's highest peak at 537.6 eV, the median of seven published spectra, which span 1.1 eV. Lines are Gaussians, 1 eV wide at half height, and there are no vibrations or excitations of a second electron. Everything is for 528 to 548 eV. The edge is where the cross-section first reaches 0.25 Mb, the mean energy is weighted by it, and a peak is a maximum that stands out by 3% of the highest. An initial-state shift is the depth of r²SCAN's 1s level with no hole, less the mean in the perfect cell. For that, the levels of the half of the atoms that lie furthest from the defect are aligned with the perfect cell's. The O is the hydroxyl's, or at a vacancy the one within 4 Å whose level the vacancy changes most, up or down. It's compared with the O at the same site of the perfect film. A film's spectrum would be the mean over all its O. The initial-state shifts aren't corrected for the charged defect's periodic images or background. In, Ga and Zn count as bonded to O within 2.65, 2.35 and 2.5 Å, and to H within 2.45, 2.2 and 2.25, and H to O within 1.3.", "film's_making": "The film is modelled by 7 cubic, periodic and stoichiometric cells of 150 atoms, with no surface and no hydrogen of their own. A learned potential cooled each from a melt, at 30 K/ps from 1,900 to 700 K, at no pressure. Most compositions were cooled more slowly, but those like this one then tend to crystallise. 1 more of this film's cells was dropped for beginning to crystallise. r²SCAN relaxed the cells to zero pressure, though a cube keeps a shear stress of about 1 GPa, and aged them: it put a vacancy (neutral, and +2) or a proton at each O, or a hydride beside each metal atom, relaxed, undid that and relaxed again, and kept any form that was over 0.04 eV lower with no O–O or metal–metal bond. A wider search can still find lower ones. A sputtered or ALD film isn't made so, and its structure may differ.", "known_errors": "At three sites in r²SCAN with a whole hole, a 3×3×3 mesh in place of the four k-points changed the cross-section by 1% on average, and moved the edge and peaks by at most 0.1 eV, though a faint peak can come or go. No larger cell was tried, and no second code has repeated a spectrum.", "lab_check": "Six measured peaks of crystalline β-Ga₂O₃, In₂O₃ and Mg(OH)₂ were compared with our nearest ones. On the scale that we had fixed beforehand, from the highest peaks of ZnO and MgO, r²SCAN's with a whole hole were 1.0 eV off on average, or 30% of the peaks' spacing, which misses our bar of 15%. That matched different peaks of MgO, so after seeing the spectra we set the scale here on ZnO alone. On it the miss is 0.5 eV (15%) with a whole hole in either functional, which is no fresh test. Half a hole does as well on the oxides, but gives no separate first peak in the hydroxide. The heights weren't checked, and we found no measured spectrum of a film like these or of a defect.", "series": "O K edges: added H atoms in amorphous Ga–Zn oxide (Ga:Zn = 1:5)", "cell": {"name": "cell 5, site 81", "atoms_with_no_defect": "Ga12 Zn60 O78", "side_Å": 12.34, "film's_density_g/cm³": 5.27}, "charge": "+1", "hydrogen_is": "a hydroxyl", "atoms_within_4_Å_of_the_defect_or_described_below,_by_their_numbers_in_this_cell,_xyz_in_Å": "H 150: 0.00 0.00 0.00; O 124: 0.34 0.44 -0.84; O 100: -0.35 -1.09 1.20; Zn 36: 2.30 0.24 -0.69; Zn 28: 0.04 -0.94 -2.30; Zn 37: 1.05 -2.26 0.49; Zn 20: -0.37 2.30 -1.19; Zn 27: -1.85 -1.86 0.16; O 143: -1.87 -1.23 -1.75; Zn 51: 0.17 -0.17 2.87; O 127: 0.85 -2.57 -1.49; O 83: 2.50 1.78 0.49; O 112: 2.98 -1.48 0.04; Zn 63: -2.50 0.44 -2.33; O 89: -1.17 1.68 -2.83; O 105: -1.74 3.19 0.05; O 82: -0.49 1.70 3.27; O 113: 2.09 0.04 3.11; Zn 47: -1.37 2.86 1.99; O 147: 2.74 -0.50 -2.59; Ga 0: 3.05 1.31 2.19", "O": "atom 124", "is": "a hydroxyl's O", "neighbours_(and_how_many_O_each_metal_has)": "Zn at 1.98 Å (4 O), Zn at 2.02 Å (4 O), Zn at 2.03 Å (4 O); H at 1.008 Å", "from_the_defect_Å": 1.01, "in_the_perfect_film": "Zn at 1.88 Å (4 O), Zn at 1.90 Å (4 O), Zn at 1.90 Å (4 O)", "moved_from_there_Å": 0.71, "initial-state_shift_in_r²SCAN_eV": 0.59, "of_which_the_change_from_the_perfect_film_eV": 1.51, "absorption_in_the_perfect_film": {"cross-section_in_Mb_at_every_0.5_eV_from_528_eV": {"r²SCAN, whole hole": "0.00 0.00 0.00 0.00 0.02 0.06 0.13 0.25 0.38 0.52 0.67 0.76 0.81 0.86 0.82 0.71 0.69 0.71 0.64 0.59 0.71 0.83 0.75 0.61 0.57 0.53 0.43 0.37 0.38 0.38 0.36 0.37 0.41 0.43 0.44 0.46 0.45 0.45 0.46 0.44 0.42", "r²SCAN, half a hole": "0.00 0.00 0.00 0.02 0.06 0.12 0.20 0.28 0.39 0.51 0.62 0.70 0.77 0.84 0.82 0.82 0.88 0.85 0.70 0.73 0.88 0.94 0.86 0.81 0.78 0.65 0.52 0.50 0.49 0.43 0.42 0.47 0.49 0.49 0.52 0.52 0.53 0.54 0.51 0.49 0.47", "LAK, whole hole": "0.00 0.00 0.00 0.01 0.03 0.08 0.17 0.29 0.42 0.57 0.70 0.74 0.76 0.80 0.77 0.70 0.69 0.69 0.62 0.58 0.69 0.80 0.72 0.57 0.54 0.50 0.40 0.35 0.36 0.36 0.34 0.35 0.39 0.41 0.43 0.45 0.44 0.45 0.45 0.43 0.42"}, "peaks_in_eV_(and_Mb)": {"r²SCAN, whole hole": "534.6 (0.87), 538.5 (0.83), 546.8 (0.46)", "r²SCAN, half a hole": "536.1 (0.89), 538.4 (0.95), 546.3 (0.54)", "LAK, whole hole": "534.6 (0.80), 538.5 (0.80), 546.7 (0.46)"}, "edge_eV": {"r²SCAN, whole hole": 531.51, "r²SCAN, half a hole": 531.33, "LAK, whole hole": 531.34}, "mean_energy_eV": {"r²SCAN, whole hole": 538.8, "r²SCAN, half a hole": 538.99, "LAK, whole hole": 538.71}}, "absorption_with_the_defect": {"cross-section_in_Mb_at_every_0.5_eV_from_528_eV": {"r²SCAN, whole hole": "0.00 0.00 0.00 0.00 0.00 0.00 0.00 0.00 0.01 0.03 0.10 0.21 0.35 0.50 0.67 0.82 0.92 0.93 0.86 0.77 0.82 1.14 1.60 1.70 1.32 0.85 0.60 0.56 0.53 0.45 0.42 0.41 0.40 0.38 0.38 0.37 0.40 0.43 0.42 0.40 0.39", "r²SCAN, half a hole": "0.00 0.00 0.00 0.00 0.00 0.00 0.00 0.01 0.03 0.07 0.14 0.22 0.30 0.41 0.51 0.61 0.77 0.88 0.85 0.82 0.85 0.83 0.81 1.03 1.45 1.52 1.32 1.21 0.97 0.75 0.68 0.63 0.56 0.50 0.47 0.49 0.53 0.53 0.50 0.48 0.45", "LAK, whole hole": "0.00 0.00 0.00 0.00 0.00 0.00 0.00 0.00 0.01 0.04 0.11 0.24 0.38 0.50 0.66 0.81 0.89 0.90 0.83 0.76 0.83 1.15 1.56 1.61 1.26 0.84 0.59 0.54 0.52 0.45 0.41 0.40 0.39 0.37 0.37 0.37 0.39 0.42 0.42 0.40 0.38"}, "peaks_in_eV_(and_Mb)": {"r²SCAN, whole hole": "536.3 (0.94), 539.3 (1.73)", "r²SCAN, half a hole": "536.6 (0.88), 540.3 (1.56), 546.2 (0.54)", "LAK, whole hole": "536.3 (0.91), 539.3 (1.65)"}, "edge_eV": {"r²SCAN, whole hole": 533.63, "r²SCAN, half a hole": 533.7, "LAK, whole hole": 533.53}, "mean_energy_eV": {"r²SCAN, whole hole": 539.77, "r²SCAN, half a hole": 540.43, "LAK, whole hole": 539.74}}, "change_from_the_perfect_film_eV": {"edge": {"r²SCAN, whole hole": 2.12, "r²SCAN, half a hole": 2.37, "LAK, whole hole": 2.19}, "mean energy": {"r²SCAN, whole hole": 0.96, "r²SCAN, half a hole": 1.44, "LAK, whole hole": 1.03}}, "run_times": ["r²SCAN ground state, with core levels and field gradients, in VASP, 2 runs (150 to 151 atoms): 381 to 395 s each on 16 vCPUs (AMD EPYC).", "r²SCAN single point with a core hole, and its absorption at that density, in VASP, 2 runs (150 to 151 atoms): 1,116 to 1,266 s each on 16 vCPUs (AMD EPYC, Intel Xeon).", "r²SCAN single point with half a core hole, and its absorption at that density, in VASP, 2 runs (150 to 151 atoms): 1,306 to 1,646 s each on 16 vCPUs (AMD EPYC).", "LAK single point with a core hole, and its absorption at that density, in VASP, 2 runs (150 to 151 atoms): 1,388 to 1,634 s each on 16 vCPUs (AMD EPYC).", "LAK ground state, with core levels and field gradients, in VASP, 2 runs (150 to 151 atoms): 288 to 449 s each on 16 vCPUs (AMD EPYC, Intel Xeon)."]}